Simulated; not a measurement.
{"formula": "Mn2Te3Se", "space_group": "Pm", "property": "magnetic moments under pressure", "method": {"name": "r²SCAN+rVV10, from cells of slightly less and more volume with the shape and atoms relaxed, at 0 K", "program": "dft", "known_error": "In our tests of r²SCAN on three strongly magnetic metals, the net moment's fall with pressure was within 12% of the measured one in two of them, but three times too small in YFe₂, and in 29 crystals whose d ln m/d ln V was 1 or more, another meta-GGA found no magnetic order in half, and typically differed by a factor of two in the rest."}, "notes": ["Its molecules, chains or layers are only weakly bound to one another, so the modulus, and any slope per GPa, is rough.", "The values leave out spin–orbit coupling.", "The remaining notes are on the crystal's structure and ground state.", "Without a U, r²SCAN+rVV10 can turn an insulating sulfide or selenide with moments into a metal, as r²SCAN did GaV₄S₈ in our tests, though most such metals had no gap in HSE06 either.", "r²SCAN+rVV10 can give a metal moments that are too large, or that the real one lacks, and can choose the wrong order.", "r²SCAN's large moments on Mn made several metals' volumes over 5% too large in our tests."], "structure": {"cell": {"a": 5.896, "b": 3.817, "c": 6.643, "beta": 90.22}, "sites": [["Mn", "1a", 0, 0, 0], ["Mn", "1b", 0.0097, 0.5, 0.5256], ["Te", "1a", 0.2847, 0, 0.6792], ["Te", "1a", 0.7523, 0, 0.3467], ["Te", "1b", 0.2562, 0.5, 0.1822], ["Se", "1b", 0.7836, 0.5, 0.8429]], "relaxed_in": "r²SCAN+rVV10", "starting_structure": "a calculated one from the Open Quantum Materials Database"}, "values": {"log_moment_slope_with_log_volume": 0.49, "hydrostatic_bulk_modulus_GPa": 33.4}, "ground_state": {"method": "r²SCAN+rVV10", "program": "dft", "energy_above_hull_meV_per_atom": 42, "magnetic_order": "ferromagnetic"}, "notes_on_the_results": {"notes": ["With 2% less and more volume (steps of 0.02 in ln V), and the shape and atoms relaxed, in the same magnetic order, the pressure changes by +0.74 and −0.60 GPa, which is a bulk modulus of 33.4 GPa. Each 1% of volume changes a by 0.70%, b by 0.16% and c by 0.14%, and the angles too.", "The integral of the spin density's size, which is 1.48 μB per atom, changes by −0.99% when squeezed and by +0.98% when stretched, so d ln m/d ln V is 0.49. The net moment changes by +0.028 and −0.043 μB per formula unit."]}, "run_times": {"this_property": ["r²SCAN+rVV10 relaxation in a fixed cell, 9 runs (6 atoms, 600 k-points, spin-polarised): from 24 s (1 step) to 60 s (4 steps) on 16 vCPUs (AMD EPYC), summing to 6.7 min."]}}